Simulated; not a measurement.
{"series": "recombinative desorption, as the cover of the other sites changes (reaction: H* + H* → H₂(g); crystal: Si; face: (001)-2×1; a guest atom: with one Ga atom in the nearest like top site that isn't bonded to the site; at neighbouring atoms of two dimers in one row (Si–H and Si–H))", "what_changes": "the cover of the other sites", "about": "These values are gathered from the members' own records, and the series may have further members that aren't given here. A pair of members is compared in the methods that have both. The methods disagree on it if two put it in opposite orders, each by more than any stated margin, and it's otherwise too close to tell if one is within that margin. Signs are counted likewise. A percentage is null where the mean size is within the margin. Agreement between methods doesn't show that they're right.", "quantities": [{"quantity": "the barrier from the lowest earlier minimum on the surface to the saddle, in eV", "methods_and_checks": ["Plane-wave PAW DFT on slabs in the DFT code, with no zero-point terms. A learned potential proposed the structures, r²SCAN+rVV10 converged them, and any other method is a single point on those. This sort of step missed our check against measurements. Against 6 measured barriers to the desorption of H₂ from Si, Ge and diamond, and of HCl and HBr from Ge, with zero-point terms added and the lowest of our mechanisms for each, r²SCAN+rVV10 was off by 0.33 eV on average (15% of their mean size), and too high in 4. On the same structures the error was 0.34 eV (15%) in HSE06-D3(BJ), 0.43 eV (19%) in rev-vdW-DF2, 0.49 eV (21%) in RPBE. Of 8 differences over 0.3 eV between those cases, r²SCAN+rVV10 had the right sign in 8, and was off by 0.63 eV (39%) on average. Most of the references rest on desorption peaks with an assumed prefactor, and are uncertain by about 15%. The largest misses, on diamond, are each for one mechanism. RPBE has no dispersion term, so can put a state that dispersion binds, as it does a large adsorbed molecule, far too high. The methods' agreement is therefore also counted without it."], "members": [{"member": "H", "r²SCAN+rVV10": 2.31, "HSE06-D3(BJ)": 2.29, "rev-vdW-DF2": 2.06, "RPBE": 2.1}, {"member": "none", "note": "Its own record lists a doubt. In one of its states a bare dimer is flat, and the methods disagree on what that costs.", "r²SCAN+rVV10": 2.24, "HSE06-D3(BJ)": 2.21, "rev-vdW-DF2": 1.99, "RPBE": 2.04}], "agreement": {"margin": 0.03, "all methods but RPBE": {"on_each_member's_sign": {"agree": 2, "disagree": 0}, "on_each_pair's_order": {"agree": 1, "disagree": 0}}, "all methods": {"on_each_member's_sign": {"agree": 2, "disagree": 0}, "on_each_pair's_order": {"agree": 1, "disagree": 0}}, "HSE06-D3(BJ) against r²SCAN+rVV10": {"on_each_member's_sign": {"agree": 2, "disagree": 0}, "on_each_pair's_order": {"agree": 1, "disagree": 0}, "mean_difference": -0.025, "mean_absolute_difference_as_percent_of_the_mean_size": 1.1, "mean_absolute_difference_in_changes_between_members_as_percent_of_their_mean_size": 14.3}, "rev-vdW-DF2 against r²SCAN+rVV10": {"on_each_member's_sign": {"agree": 2, "disagree": 0}, "on_each_pair's_order": {"agree": 1, "disagree": 0}, "mean_difference": -0.25, "mean_absolute_difference_as_percent_of_the_mean_size": 11.0, "mean_absolute_difference_in_changes_between_members_as_percent_of_their_mean_size": 0.0}, "RPBE against r²SCAN+rVV10": {"on_each_member's_sign": {"agree": 2, "disagree": 0}, "on_each_pair's_order": {"agree": 1, "disagree": 0}, "mean_difference": -0.205, "mean_absolute_difference_as_percent_of_the_mean_size": 9.0, "mean_absolute_difference_in_changes_between_members_as_percent_of_their_mean_size": 14.3}}}, {"quantity": "the largest rise on the whole way from the reactants to the products, any desorption included, in eV", "methods_and_checks": ["Plane-wave PAW DFT on slabs in the DFT code, with no zero-point terms. A learned potential proposed the structures, r²SCAN+rVV10 converged them, and any other method is a single point on those. This sort of step missed our check against measurements. Against 6 measured barriers to the desorption of H₂ from Si, Ge and diamond, and of HCl and HBr from Ge, with zero-point terms added and the lowest of our mechanisms for each, r²SCAN+rVV10 was off by 0.33 eV on average (15% of their mean size), and too high in 4. On the same structures the error was 0.34 eV (15%) in HSE06-D3(BJ), 0.43 eV (19%) in rev-vdW-DF2, 0.49 eV (21%) in RPBE. Of 8 differences over 0.3 eV between those cases, r²SCAN+rVV10 had the right sign in 8, and was off by 0.63 eV (39%) on average. Most of the references rest on desorption peaks with an assumed prefactor, and are uncertain by about 15%. The largest misses, on diamond, are each for one mechanism. RPBE has no dispersion term, so can put a state that dispersion binds, as it does a large adsorbed molecule, far too high. The methods' agreement is therefore also counted without it."], "members": [{"member": "H", "r²SCAN+rVV10": 2.31, "HSE06-D3(BJ)": 2.32, "rev-vdW-DF2": 2.22, "RPBE": 2.1}, {"member": "none", "note": "Its own record lists a doubt. In one of its states a bare dimer is flat, and the methods disagree on what that costs.", "r²SCAN+rVV10": 2.24, "HSE06-D3(BJ)": 2.21, "rev-vdW-DF2": 1.99, "RPBE": 2.04}], "agreement": {"margin": 0.03, "all methods but RPBE": {"on_each_member's_sign": {"agree": 2, "disagree": 0}, "on_each_pair's_order": {"agree": 1, "disagree": 0}}, "all methods": {"on_each_member's_sign": {"agree": 2, "disagree": 0}, "on_each_pair's_order": {"agree": 1, "disagree": 0}}, "HSE06-D3(BJ) against r²SCAN+rVV10": {"on_each_member's_sign": {"agree": 2, "disagree": 0}, "on_each_pair's_order": {"agree": 1, "disagree": 0}, "mean_difference": -0.01, "mean_absolute_difference_as_percent_of_the_mean_size": 0.9, "mean_absolute_difference_in_changes_between_members_as_percent_of_their_mean_size": 57.1}, "rev-vdW-DF2 against r²SCAN+rVV10": {"on_each_member's_sign": {"agree": 2, "disagree": 0}, "on_each_pair's_order": {"agree": 1, "disagree": 0}, "mean_difference": -0.17, "mean_absolute_difference_as_percent_of_the_mean_size": 7.5, "mean_absolute_difference_in_changes_between_members_as_percent_of_their_mean_size": 228.6}, "RPBE against r²SCAN+rVV10": {"on_each_member's_sign": {"agree": 2, "disagree": 0}, "on_each_pair's_order": {"agree": 1, "disagree": 0}, "mean_difference": -0.205, "mean_absolute_difference_as_percent_of_the_mean_size": 9.0, "mean_absolute_difference_in_changes_between_members_as_percent_of_their_mean_size": 14.3}}}, {"quantity": "the reaction energy, in eV", "methods_and_checks": ["Plane-wave PAW DFT on slabs in the DFT code, with no zero-point terms. A learned potential proposed the structures, r²SCAN+rVV10 converged them, and any other method is a single point on those. This sort of step missed our check against measurements. Against 6 measured barriers to the desorption of H₂ from Si, Ge and diamond, and of HCl and HBr from Ge, with zero-point terms added and the lowest of our mechanisms for each, r²SCAN+rVV10 was off by 0.33 eV on average (15% of their mean size), and too high in 4. On the same structures the error was 0.34 eV (15%) in HSE06-D3(BJ), 0.43 eV (19%) in rev-vdW-DF2, 0.49 eV (21%) in RPBE. Of 8 differences over 0.3 eV between those cases, r²SCAN+rVV10 had the right sign in 8, and was off by 0.63 eV (39%) on average. Most of the references rest on desorption peaks with an assumed prefactor, and are uncertain by about 15%. The largest misses, on diamond, are each for one mechanism. RPBE has no dispersion term, so can put a state that dispersion binds, as it does a large adsorbed molecule, far too high. The methods' agreement is therefore also counted without it."], "members": [{"member": "H", "r²SCAN+rVV10": 2.3, "HSE06-D3(BJ)": 2.32, "rev-vdW-DF2": 2.22, "RPBE": 2.07}, {"member": "none", "note": "Its own record lists a doubt. In one of its states a bare dimer is flat, and the methods disagree on what that costs.", "r²SCAN+rVV10": 1.96, "HSE06-D3(BJ)": 1.88, "rev-vdW-DF2": 1.51, "RPBE": 1.38}], "agreement": {"margin": 0.03, "all methods but RPBE": {"on_each_member's_sign": {"agree": 2, "disagree": 0}, "on_each_pair's_order": {"agree": 1, "disagree": 0}}, "all methods": {"on_each_member's_sign": {"agree": 2, "disagree": 0}, "on_each_pair's_order": {"agree": 1, "disagree": 0}}, "HSE06-D3(BJ) against r²SCAN+rVV10": {"on_each_member's_sign": {"agree": 2, "disagree": 0}, "on_each_pair's_order": {"agree": 1, "disagree": 0}, "mean_difference": -0.03, "mean_absolute_difference_as_percent_of_the_mean_size": 2.3, "mean_absolute_difference_in_changes_between_members_as_percent_of_their_mean_size": 29.4}, "rev-vdW-DF2 against r²SCAN+rVV10": {"on_each_member's_sign": {"agree": 2, "disagree": 0}, "on_each_pair's_order": {"agree": 1, "disagree": 0}, "mean_difference": -0.265, "mean_absolute_difference_as_percent_of_the_mean_size": 12.4, "mean_absolute_difference_in_changes_between_members_as_percent_of_their_mean_size": 108.8}, "RPBE against r²SCAN+rVV10": {"on_each_member's_sign": {"agree": 2, "disagree": 0}, "on_each_pair's_order": {"agree": 1, "disagree": 0}, "mean_difference": -0.405, "mean_absolute_difference_as_percent_of_the_mean_size": 19.0, "mean_absolute_difference_in_changes_between_members_as_percent_of_their_mean_size": 102.9}}}]}